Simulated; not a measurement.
{"formula": "CaMg2Bi2", "space_group": "P-3m1", "property": "relaxed structure and ground state", "method": {"name": "PBEsol", "program": "VASP 6.6.1", "in_general": "The crystal is relaxed with density functional theory in VASP, a plane-wave PAW code, using PBEsol, a GGA functional, with spin. DFT starts from a learned potential's guess (PET-MAD or PET-OMat) where that lies near the starting structure, and from the starting structure too where the guess goes far. A few collinear magnetic orders are tried wherever a moment survives, and the relaxation keeps the starting symmetry unless such an order lowers it. All this is at 0 K, for perfectly ordered crystals, without zero-point energy, spin–orbit coupling, a Hubbard U or long-range dispersion forces. VASP gives the energies, forces and stresses, and our own optimiser moves the atoms and the cell, with the stress corrected for the finite cutoff.", "caveats": ["Spin–orbit coupling, which is left out, may narrow or close this gap. In our tests on 266 insulators with bismuth, pooled over methods from PBE and r²SCAN to hybrids and G₀W₀, it took 0.45 eV off the gap in the median, and up to 1.7."]}, "structure": {"cell": {"a": 4.736, "c": 7.578}, "sites": [["Ca", "1a", 0, 0, 0], ["Mg", "2d", "1/3", "2/3", 0.3711], ["Bi", "2d", "1/3", "2/3", 0.7632]], "relaxed_in": "PBEsol", "starting_structure": "a measured one from the Crystallography Open Database", "before_relaxation": {"space_group": "P-3m1", "cell": {"a": 4.724, "c": 7.651}, "sites": [["Ca", "1a", 0, 0, 0], ["Mg", "2d", "1/3", "2/3", 0.3699], ["Bi", "2d", "1/3", "2/3", 0.7587]]}}, "values": {"volume_Å3_per_atom": 29.43, "density_g_per_cm3": 5.72, "formation_energy_eV_per_atom": -0.569, "band_gap_eV": 0.51, "least_direct_gap_eV": 0.51, "magnetic_order": "none"}, "measured": ["Measured at 173 K: a = 4.724 Å and c = 7.651 Å (May et al., Inorganic Chemistry, 2011; COD 4326718). The relaxed volume is 0.5% smaller. In the measured cell, the relaxed fractional coordinates put every atom within 0.04 Å of its measured place."], "notes_on_the_results": {"notes": ["Relaxed CaMg₂Bi₂: space group P-3m1, 5 atoms in the primitive cell, 29.43 Å³ per atom, 5.72 g/cm³", "Neighbours: Ca has 6 Bi at 3.27 Å [octahedron]. Mg has 4 Bi (3 at 2.92 and 1 at 2.97 Å) and 3 Mg at 3.36 Å. Bi has 4 Mg (3 at 2.92 and 1 at 2.97 Å) and 3 Ca at 3.27 Å. The shortest Ca–Mg distance is 3.92 Å.", "Formation energy: −0.569 eV per atom, from fcc Ca (space group Fm-3m), hcp Mg (space group P6_3/mmc) and rhombohedral Bi (space group R-3m).", "Magnetism: no moments survive from a start with parallel spins.", "Band gap (PBEsol): 0.51 eV, direct, at Γ. Spin–orbit coupling, which is left out, may narrow or close this gap. In our tests on 266 insulators with bismuth, pooled over methods from PBE and r²SCAN to hybrids and G₀W₀, it took 0.45 eV off the gap in the median, and up to 1.7."]}, "run_times": {"this_calculation": ["VASP, PBEsol single point, 2 runs (5 atoms): 24 s (36 k-points, spin-polarised, light settings) and 24 s (196 k-points) on 16 vCPUs.", "The learned potential PET-OMat, finite-difference Hessian to precondition DFT's relaxation (5 atoms): 11 s on 4 vCPUs (AMD EPYC).", "VASP, PBEsol relaxation (5 atoms, 75 k-points, 3 steps): 38 s on 16 vCPUs (Intel Xeon).", "VASP, PBEsol single point with band energies, 2 runs (5 atoms, 196 k-points): 48 s (bands at 21 k-points) and 72 s (bands at 155 k-points) on 16 vCPUs.", "Together these used 56 vCPU-minutes."]}}